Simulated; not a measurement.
{"formula": "Ba2B6O9(OH)4", "space_group": "P2_1", "property": "relaxed structure and ground state", "method": {"name": "r²SCAN", "program": "VASP 6.6.1", "in_general": "The crystal is relaxed with density functional theory in VASP, a plane-wave PAW code, using r²SCAN, a meta-GGA functional, with spin. DFT starts from a learned potential's guess (PET-MAD or PET-OMat) where that lies near the starting structure, and from the starting structure too where the guess goes far. A few collinear magnetic orders are tried wherever a moment survives, and the relaxation keeps the starting symmetry unless such an order lowers it. All this is at 0 K, for perfectly ordered crystals, without zero-point energy, spin–orbit coupling, a Hubbard U or long-range dispersion forces. VASP gives the energies, forces and stresses, and our own optimiser moves the atoms and the cell, with the stress corrected for the finite cutoff."}, "values": {"volume_Å3_per_atom": 9.93, "density_g_per_cm3": 3.69, "formation_energy_eV_per_atom": -2.429, "cohesive_energy_eV_per_atom": 5.9, "band_gap_eV": 6.05, "least_direct_gap_eV": 6.05, "magnetic_order": "none"}, "structure": {"cell": {"a": 6.835, "b": 8.72, "c": 8.478, "beta": 100.68}, "sites": [["Ba", "2a", 0.1951, 0, 0.2822], ["Ba", "2a", 0.2456, 0.1399, 0.7637], ["H", "2a", 0.1845, 0.8022, 0.6055], ["H", "2a", 0.3235, 0.5481, 0.7385], ["H", "2a", 0.3785, 0.8388, 0.0061], ["H", "2a", 0.4414, 0.2694, 0.2094], ["B", "2a", 0.0721, 0.3547, 0.0576], ["B", "2a", 0.0954, 0.3639, 0.3666], ["B", "2a", 0.1404, 0.6346, 0.0527], ["B", "2a", 0.355, 0.57, 0.4089], ["B", "2a", 0.3673, 0.4631, 0.9638], ["B", "2a", 0.4576, 0.2936, 0.4525], ["O", "2a", 0.0084, 0.5161, 0.0343], ["O", "2a", 0.0372, 0.2946, 0.2073], ["O", "2a", 0.0632, 0.7749, 0.0794], ["O", "2a", 0.0825, 0.8738, 0.5575], ["O", "2a", 0.1621, 0.5275, 0.3614], ["O", "2a", 0.2506, 0.2706, 0.4655], ["O", "2a", 0.2673, 0.4652, 0.7925], ["O", "2a", 0.2804, 0.3372, 0.0392], ["O", "2a", 0.3351, 0.614, 0.0413], ["O", "2a", 0.4087, 0.7232, 0.408], ["O", "2a", 0.4168, 0.946, 0.0168], ["O", "2a", 0.4879, 0.7212, 0.6909], ["O", "2a", 0.4973, 0.9622, 0.5481]], "relaxed_in": "r²SCAN", "starting_structure": "a measured one from the Crystallography Open Database", "before_relaxation": {"space_group": "P2_1", "cell": {"a": 6.828, "b": 8.706, "c": 8.441, "beta": 100.61}, "sites": [["Ba", "2a", 0.1963, 0, 0.2814], ["Ba", "2a", 0.2455, 0.1389, 0.7632], ["H", "2a", 0.159, 0.8218, 0.624], ["H", "2a", 0.297, 0.5288, 0.727], ["H", "2a", 0.3889, 0.854, 0.0228], ["H", "2a", 0.462, 0.2608, 0.221], ["B", "2a", 0.0717, 0.3537, 0.0576], ["B", "2a", 0.0959, 0.362, 0.3684], ["B", "2a", 0.1409, 0.6327, 0.0528], ["B", "2a", 0.3545, 0.5709, 0.4089], ["B", "2a", 0.3665, 0.4606, 0.962], ["B", "2a", 0.4591, 0.2935, 0.4518], ["O", "2a", 0.0081, 0.5165, 0.034], ["O", "2a", 0.0356, 0.294, 0.2084], ["O", "2a", 0.0648, 0.7745, 0.0808], ["O", "2a", 0.0788, 0.8725, 0.5539], ["O", "2a", 0.1614, 0.5272, 0.3617], ["O", "2a", 0.2514, 0.2695, 0.4657], ["O", "2a", 0.2666, 0.463, 0.7915], ["O", "2a", 0.2794, 0.3351, 0.0388], ["O", "2a", 0.3353, 0.6125, 0.0419], ["O", "2a", 0.4078, 0.7248, 0.4072], ["O", "2a", 0.4179, 0.9449, 0.0167], ["O", "2a", 0.4869, 0.7213, 0.6898], ["O", "2a", 0.4963, 0.963, 0.5476]]}}, "measured": ["Measured at an unlisted temperature: a = 6.828 Å, b = 8.706 Å, c = 8.441 Å and β = 100.61° (Wang et al., Inorganic Chemistry, 2012; COD 4328246). The relaxed volume is 0.7% larger. In the measured cell, the relaxed fractional coordinates put every atom but H within 0.04 Å of its measured place, and every H within 0.31 Å. A measured place of H is often rough, above all where it was found with X-rays, which hardly see H and put it too near the atom that it is bonded to."], "notes_on_the_results": {"notes": ["Relaxed Ba₂B₆O₉(OH)₄: space group P2_1, 50 atoms in the primitive cell, 9.93 Å³ per atom, 3.69 g/cm³", "Neighbours: Ba1 has 10 O at 2.65 to 3.12 Å [1 more O at 3.70 Å]. Ba2 has 11 O at 2.78 to 3.14 Å [1 more O at 3.61 Å]. H1 and H3 have 1 O at 0.97 Å, and face 1 O at 2.01 to 2.18 Å (O–H···O 156 to 166°). H2 has 1 O at 0.97 Å, and faces 1 O at 1.97 Å (O–H···O 163°). H4 has 1 O at 0.99 Å, and faces 1 O at 1.75 Å (O–H···O 170°). B1, B2, B5 and B6 have 4 O at 1.43 to 1.51 Å. B3 and B4 have 3 O at 1.36 to 1.39 Å. O1, O3, O6 and O10 have 2 B at 1.36 to 1.51 Å (119 to 122° apart) and 2 Ba at 2.65 to 3.08 Å. O2, O5, O8 and O9 have 2 B at 1.36 to 1.51 Å (112 to 127° apart) and 1 Ba at 2.81 to 3.04 Å. O4, O7 and O11 have 1 H at 0.97 Å, 1 B at 1.46 to 1.49 Å and 2 Ba at 2.81 to 3.12 Å. O12 has 1 H at 0.99 Å, 1 B at 1.48 Å and 1 Ba at 2.88 Å. O13 has 2 B at 1.38 and 1.50 Å (122° apart) and 2 Ba at 2.78 and 3.14 Å. The shortest Ba–B distance is 3.30 Å.", "DFT ends in this structure both from the starting structure and from a learned potential's guess.", "Formation energy: −2.429 eV per atom, from bcc Ba (space group Im-3m), H₂ molecules, α-rhombohedral B (space group R-3m) and O₂ molecules.", "Magnetism: no moments survive from a start with parallel spins.", "Band gap (r²SCAN): 6.05 eV, direct, at Γ."]}, "run_times": {"this_calculation": ["The learned potential PET-MAD, first guess at the structure, which DFT may not use (50 atoms): 26 s on 4 vCPUs (AMD EPYC).", "VASP, r²SCAN single point, 3 runs (50 atoms): from 2.7 min (12 k-points, spin-polarised, light settings) to 7.1 min (40 k-points) on 16 vCPUs (AMD EPYC), summing to 17 min.", "The learned potential PET-OMat, finite-difference Hessian to precondition DFT's relaxation, 2 runs (50 atoms): 24 to 25 s each on 4 vCPUs (Intel Xeon).", "VASP, r²SCAN relaxation, 2 runs (50 atoms): 13 min (12 k-points, 5 steps) and 36 min (8 k-points, 15 steps) on 16 vCPUs (Intel Xeon).", "VASP, r²SCAN single point with band energies (50 atoms, 24 k-points, bands at 75 k-points): 21 min on 16 vCPUs (AMD EPYC).", "Together these used 23 vCPU-hours."]}}